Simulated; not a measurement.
{"formula": "Rb2CaIrO6", "space_group": "Fm-3m", "property": "band gap", "method": {"name": "HSE06, without phonons or spin–orbit coupling", "program": "dft", "known_error": "In our one test on a magnet of a 4d or 5d metal HSE06's gap was about 2 eV wider than the measured one, and in 44 magnetic insulators of 3d metals it missed by 0.7 eV on average."}, "notes": ["The least direct gap is taken within one spin.", "HSE06's band edges were sought on its k-mesh, at points where the ground state's bands lie at or near their edges, and where its own levels pointed to a narrower gap. So a place that symmetry doesn't fix is usually taken from those bands, and is only rough.", "HSE06 with spin–orbit coupling isn't set up here for magnets.", "Spin–orbit coupling, which is left out, may change this gap.", "An atomic sphere holds only a third to three quarters of a 4d or 5d ion's spin.", "Coordinates of k are in the reciprocal axes of the conventional cell.", "The remaining notes are on the crystal's structure and ground state.", "Without a U, r²SCAN can turn an insulating oxide or halide with moments into a metal.", "The magnetic orders were compared without spin–orbit coupling, which is strong on Ir, and can change which is lowest.", "r²SCAN can give a metal moments that are too large, or that the real one lacks, and can choose the wrong order."], "caution": "Some of these results are doubtful; see the notes after them.", "values": {"band_gap_eV": 0.91, "gap_type": "between opposite spins", "valence_top_at": "near k = (0.6, 0.6, 0.2)", "conduction_bottom_at": "X", "least_direct_gap_eV": 1.08, "least_direct_gap_at": "near k = (0.53, 0.27, 0.27)", "band_gap_with_spin_orbit_eV": null, "sizes_of_the_largest_moments_within_atomic_spheres_μB": {"Ir": 0.37}}, "structure": {"cell": {"a": 8.395}, "sites": [["Rb", "8c", 0.25, 0.25, 0.25], ["Ca", "4a", 0, 0, 0], ["Ir", "4b", 0.5, 0.5, 0.5], ["O", "24e", 0.2775, 0, 0]], "relaxed_in": "r²SCAN", "starting_structure": "a calculated one from the Alexandria database"}, "ground_state": {"method": "r²SCAN", "program": "dft", "energy_above_hull_meV_per_atom": 16, "band_gap_eV": 0.0, "band_gap_with_spin_orbit_eV": 0.0, "magnetic_order": "ferromagnetic", "kind_of_order_is_decided_in_this_method": false}, "notes_on_the_results": {"notes": ["The valence top is in the majority spin, and the conduction bottom in the other.", "HSE06's state is the lower of two that were found with the d or f orbitals filled differently, by 22 meV per atom.", "HSE06 can hold up moments and open a false gap in a compound of a 4d or 5d metal that is really a metal, as many ruthenates and molybdates are.", "The structure was relaxed as a metal's, since r²SCAN leaves it no gap.", "The remaining notes are on the crystal's structure and ground state.", "The magnetic order is undecided, since the lowest states are too close to rank with confidence."]}, "run_times": {"this_property": ["HSE06 single point with band energies, 3 runs (10 atoms, 5×5×5 k-mesh, spin-polarised): from 40 s to 79 s (both of those: bands at 4 k-points) on 16 vCPUs (Intel Xeon), summing to 3.0 min.", "PBEsol+U single point, 3 runs (10 atoms, 16 k-points, spin-polarised): 5 to 6 s each on 4 vCPUs (Intel Xeon), summing to 17 s.", "PBEsol+U search for the lowest filling of the orbitals (10 atoms, 16 k-points, spin-polarised, light settings): 41 s on 4 vCPUs (Intel Xeon).", "PBEsol+U single point (10 atoms, 16 k-points, spin-polarised): 9 s on 4 vCPUs (Intel Xeon).", "Together these used 53 vCPU-minutes."]}}